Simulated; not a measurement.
{"formula": "Cu3PO4", "space_group": "I-42m", "property": "phonon spectrum", "method": {"name": "harmonic phonons by finite displacements in r²SCAN", "program": "Our DFT code for the forces and phonopy 4.13 for the interpolation, with our own scripts for the force constants and sums", "known_error": "In our tests of r²SCAN, 11 of 136 crystals with a measured structure had an imaginary mode, and in 7 crystals whose lowest mode was at 20i to 73i cm⁻¹, VASP's lay within 9 cm⁻¹ of it."}, "notes": ["The force constants are from frozen waves at 4 distinct wavevectors, on a superlattice that is at least 8 Å across.", "The electrons are smeared by 0.15 eV, which weakens any anomaly that comes from the Fermi surface.", "The zone's boundary is listed only where a wave doubles the cell.", "In a metal an imaginary mode can depend on the functional: in our test on a compound without moments, one of about 70i cm⁻¹ in r²SCAN was a real 75 in PBEsol.", "The k-points can move a metal's low modes far: in our tests a denser mesh raised one by half in one metal, and made a large imaginary one real in another.", "The dispersion's lines are in the reciprocal axes of the conventional cell, and run from Γ up to the wave that doubles the primitive cell. A point with * is interpolated, which is least sure for the lowest branches, and can make a real mode imaginary. On a superlattice under 10 Å across, a low mode with * can be off by half or more, as one was in our test of HfVGe.", "A negative frequency is an imaginary one.", "Wavevectors q are in the reciprocal axes of the conventional cell.", "The remaining notes are on the crystal's structure and ground state.", "r²SCAN binds monovalent Cu in oxides too weakly against divalent Cu and the metal, by about 0.1 eV for each Cu atom in our test against measurement. So it makes Cu₂O unstable against CuO and Cu, though the real one is stable.", "r²SCAN puts Cu's and Ag's filled d levels too high, so such a compound's gap is typically 0.8 to 1.5 eV too narrow, and can close."], "caution": "Some of these results are doubtful; see the notes after them.", "values": {"has_imaginary_modes": true, "most_imaginary_frequency_cm-1": -113, "most_imaginary_at": "Γ", "highest_frequency_cm-1": 1018, "optical_frequencies_at_gamma_cm-1": [-113, -69, -69, -55, -55, 96, 149, 149, 193, 286, 286, 320, 466, 468, 513, 521, 521, 902, 966, 966, 972], "frequencies_at_zone_boundary_cm-1": {"q = (1/2, 0, 1/2)": [-112, -68, -60, -48, -46, 56, 105, 115, 126, 145, 190, 207, 242, 271, 309, 444, 452, 522, 529, 536, 896, 973, 976, 1004], "q = (0, 0, 1)": [-106, -63, -63, -44, -44, 67, 73, 73, 150, 198, 198, 207, 268, 268, 306, 452, 472, 516, 516, 527, 896, 967, 967, 1018], "q = (1/2, 1/2, 0)": [-103, -67, -46, -45, 45, 53, 68, 80, 113, 179, 228, 250, 252, 271, 296, 409, 414, 525, 540, 543, 896, 978, 992, 995]}, "dispersion_cm-1": {"(ζ, 0, 0)": {"ζ = 0": [-113, -69, -69, -55, -55, 0, 0, 0, 96, 149, 149, 193, 286, 286, 320, 466, 468, 513, 521, 521, 902, 966, 966, 972], "ζ = 1/4*": [-110, -69, -62, -58, -48, 59, 70, 78, 103, 152, 183, 193, 246, 294, 302, 455, 461, 517, 525, 530, 897, 969, 972, 983], "ζ = 1/2*": [-113, -68, -58, -54, -46, 88, 91, 118, 122, 140, 200, 206, 238, 281, 300, 445, 452, 519, 531, 536, 895, 970, 986, 998], "ζ = 7/12*": [-114, -66, -58, -53, -45, 81, 96, 109, 139, 142, 197, 221, 240, 279, 295, 444, 453, 519, 532, 534, 895, 969, 993, 996], "ζ = 3/4*": [-111, -62, -55, -52, -43, 69, 93, 94, 140, 178, 198, 225, 248, 281, 288, 446, 461, 518, 528, 530, 895, 968, 983, 1007], "ζ = 1": [-106, -63, -63, -44, -44, 67, 73, 73, 150, 198, 198, 207, 268, 268, 306, 452, 472, 516, 516, 527, 896, 967, 967, 1018]}, "(ζ, ζ, 0)": {"ζ = 0": [-113, -69, -69, -55, -55, 0, 0, 0, 96, 149, 149, 193, 286, 286, 320, 466, 468, 513, 521, 521, 902, 966, 966, 972], "ζ = 1/8*": [-110, -69, -66, -58, -49, 27, 53, 79, 88, 157, 168, 190, 276, 278, 310, 459, 463, 516, 524, 526, 899, 970, 972, 974], "ζ = 1/4*": [-103, -76, -65, -44, -38, 45, 83, 88, 125, 180, 196, 198, 256, 272, 286, 442, 448, 522, 532, 534, 896, 973, 980, 987], "ζ = 3/8*": [-102, -75, -55, -45, 43, 48, 81, 87, 113, 194, 220, 226, 253, 268, 283, 423, 425, 525, 539, 540, 895, 976, 989, 994], "ζ = 1/2": [-103, -67, -46, -45, 45, 53, 68, 80, 113, 179, 228, 250, 252, 271, 296, 409, 414, 525, 540, 543, 896, 978, 992, 995]}, "(0, 0, ζ)": {"ζ = 0": [-113, -69, -69, -55, -55, 0, 0, 0, 96, 149, 149, 193, 286, 286, 320, 466, 468, 513, 521, 521, 902, 966, 966, 972], "ζ = 1/4*": [-111, -73, -73, -52, -52, 41, 41, 53, 93, 154, 154, 196, 284, 284, 318, 464, 467, 516, 520, 520, 900, 966, 966, 980], "ζ = 1/2*": [-108, -72, -72, -48, -48, 64, 64, 84, 102, 171, 171, 202, 278, 278, 313, 457, 470, 519, 519, 522, 897, 967, 967, 997], "ζ = 3/4*": [-106, -66, -66, -45, -45, 72, 72, 73, 137, 189, 189, 206, 271, 271, 308, 453, 471, 517, 517, 526, 896, 967, 967, 1012], "ζ = 1": [-106, -63, -63, -44, -44, 67, 73, 73, 150, 198, 198, 207, 268, 268, 306, 452, 472, 516, 516, 527, 896, 967, 967, 1018]}}, "density_of_states": {"bin_width_cm-1": 100, "percent_of_modes": [12, 12, 17, 1, 8, 12, 0, 0, 4, 12, 1], "percent_imaginary": 20.2}, "mean_frequency_cm-1": null, "zero_point_energy_meV_per_atom": null, "vibrational_entropy_J_per_K_mol_atoms": null, "isochoric_heat_capacity_J_per_K_mol_atoms": null}, "structure": {"cell": {"a": 4.467, "c": 8.938}, "sites": [["Cu", "2a", 0, 0, 0], ["Cu", "4d", 0, 0.5, 0.25], ["P", "2b", 0, 0, 0.5], ["O", "8i", 0.3002, 0.3002, 0.1001]], "relaxed_in": "r²SCAN", "starting_structure": "a guess, made by putting other elements into a known structure and scaling its cell"}, "ground_state": {"method": "r²SCAN", "program": "our DFT code", "energy_above_hull_meV_per_atom": 169, "magnetic_order": "none"}, "notes_on_the_results": {"notes": ["The imaginary modes weren't calculated again with more k-points, although too few can make one where the bands are steep.", "There are imaginary modes at 4 of the 4 wavevectors that were calculated. The lowest calculated mode is 113i cm⁻¹ at Γ. It has 81% of its kinetic energy on Cu and 11% on O, and moves the atoms mostly along c. Cu moves furthest. So the crystal, as calculated, would distort at 0 K, unless zero-point motion prevents it. Heat can make such a structure stable, which harmonic phonons can't show.", "The sums over the modes don't count as values, since they need every mode to be real. With every imaginary mode, which is 20.2% of all, taken as a real one of the same size, the sums over the zone give a mean frequency of 350 cm⁻¹, a zero-point energy of 65.2 meV per atom, and at 298 K an entropy of 27.4 and a heat capacity of 19.0 J/(K·mol of atoms). The lowest gap in the spectrum runs from 320 to 409 cm⁻¹.", "It's calculated as a metal, without LO–TO splitting, so if the real crystal has a gap, the top of each band of modes may be too low.", "The remaining notes are on the crystal's structure and ground state.", "The crystal's relaxation moved far from the starting structure."]}, "run_times": {"this_property": ["Our DFT code, r²SCAN single point (8 atoms, 1,024 k-points): 23 s on 4 vCPUs (AMD EPYC).", "Our DFT code, r²SCAN single point, 34 runs: from 14 s (8 atoms, 1,024 k-points) to 45 s (16 atoms, 512 k-points) on 16 vCPUs (AMD EPYC), summing to 17 min.", "phonopy, phonon spectrum and thermal properties from given force constants (8 atoms): 3 s on 4 vCPUs (AMD EPYC).", "phonopy, phonon density of states from given force constants (8 atoms): 3 s on 4 vCPUs (AMD EPYC).", "phonopy, phonon dispersion from given force constants (8 atoms): 2 s on 4 vCPUs (AMD EPYC).", "Together these used 4.6 vCPU-hours."]}}